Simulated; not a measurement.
{"formula": "C14H12O6S3", "space_group": "C2/c", "property": "refractive index and optical absorption", "method": {"name": "r²SCAN+rVV10 by independent particles, moved to HSE06's gap, without excitons, local fields, phonons or spin–orbit coupling", "program": "dft", "known_error": "In our tests on three crystals of molecules or rare-gas atoms the refractive index was 6 to 9% too high, partly because their relaxed cells are denser than the measured ones."}, "notes": ["Local fields, which are strong in a molecule or a molecular ion, would lower the index most along its bonds, and can halve the birefringence, though they hardly changed a carbonate's.", "The onsets rest on HSE06's gap, which is too narrow in such crystals, and leave out excitons, which lower a real edge and so take back much of that error, or reverse it. In our two tests, that gap lay 0.3 and 0.4 eV above the measured edge of absorption."], "caution": "The crystal's structure or ground state is in some doubt; see the notes after the results.", "structure": {"cell": {"a": 24.774, "b": 7.072, "c": 8.529, "beta": 103.97}, "sites": [["C", "8f", 0.0235, 0.019, 0.3183], ["C", "8f", 0.0408, 0.1988, 0.3739], ["C", "8f", 0.0874, 0.2005, 0.504], ["C", "8f", 0.105, 0.0178, 0.5467], ["C", "8f", 0.1519, 0.0356, 0.1797], ["C", "8f", 0.1922, 0.4955, 0.3546], ["C", "8f", 0.1989, 0.2862, 0.3369], ["H", "8f", 0.1071, 0.3241, 0.5677], ["H", "8f", 0.1521, 0.4699, 0.8793], ["H", "8f", 0.1952, 0.4304, 0.7451], ["H", "8f", 0.1958, 0.2072, 0.4443], ["H", "8f", 0.2251, 0.4509, 0.954], ["H", "8f", 0.2383, 0.2516, 0.3081], ["O", "8f", 0.0352, 0.4807, 0.1698], ["O", "8f", 0.1543, 0.2225, 0.2034], ["O", "8f", 0.1841, 0.0776, 0.7592], ["S", "4e", 0, 0.3746, 0.25], ["S", "8f", 0.0644, 0.1516, 0.9268]], "relaxed_in": "r²SCAN+rVV10", "starting_structure": "a measured one from the Crystallography Open Database"}, "values": {"refractive_index_at_long_wavelengths": 1.9, "electronic_permittivity": 3.63, "refractive_index_at_589_nm": 2.09, "refractive_index_at_589_nm_by_polarisation": {"at 37° from a": 1.6, "along b": 1.99, "at 51° from c": 2.56}, "birefringence_at_long_wavelengths": 0.594, "birefringence_at_589_nm": 0.956, "abbe_number": null, "onset_of_direct_absorption_at_1_per_μm_eV": 2.47, "onset_above_band_gap_eV": 0.0, "onset_of_direct_absorption_at_10_per_μm_eV": 2.57, "direct_absorption_at_589_nm_per_μm": 0, "efficiency_of_an_ideal_solar_cell_0.5_μm_thick_by_direct_absorption_percent": 12.7}, "ground_state": {"method": "r²SCAN+rVV10", "program": "dft", "energy_above_hull_meV_per_atom": 260, "magnetic_order": "none"}, "notes_on_the_results": {"notes": ["Every transition is moved up by 0.59 eV, which makes the least direct gap 2.47 eV, as in HSE06. That is also its band gap.", "The transition across r²SCAN+rVV10's least direct gap, at Γ, is weak: its Kane energy 2|p|²/m is 0.97 eV, as a mean over polarisations. The first transition at that point whose mean Kane energy is 1 eV or more lies 1.02 eV higher. But absorption is strong just above that gap, so the transition across the least direct gap doesn't describe the edge.", "Some polarisation reaches 1 per μm at 2.47 eV, and at 4.76 eV all of them do, a spread of 2.29 eV. The first polarisation lies at 41° from c and the last at 34° from c, 75° apart. In between, the strongest absorption falls back to 0.00 per μm, at 3.73 eV.", "Up to 9 eV, the mean ε₂, smoothed by 0.1 eV, has 6 peaks, of which the lowest in energy and the most prominent are 2.4 at 2.7 eV, 2.8 at 3.5 eV, 2.4 at 4.2 eV and 1.8 at 6.0 eV.", "The mean index rises by 0.3777 from 656 to 486 nm, for an Abbe number of 2.9, which doesn't count, since the crystal absorbs at or near those wavelengths.", "Sunlight (AM1.5G) offers 6.5 mA/cm² above the band gap of 2.47 eV, of which a film 500 nm thick on a mirror, with no reflection at its front, absorbs 6.3. With only the radiative loss of a perfect absorber with that gap, a film's efficiency would be 12.7%.", "The remaining notes are on the crystal's structure and ground state.", "In our tests on crystals of molecules, so narrow a gap in r²SCAN+rVV10 was typically 25 to 40% narrower than HSE06's, which may itself be too narrow."]}, "run_times": {"this_property": ["HSE06 single point with band energies (70 atoms, 15 k-points, bands at 5 k-points): 26 s on 32 vCPUs (AMD EPYC).", "r²SCAN+rVV10 single point with independent-particle optics (70 atoms, 24 k-points, 12-point k-mesh for the optics, 295 bands, k·p interpolation between the k-points): 66 s on 16 vCPUs (Intel Xeon).", "r²SCAN+rVV10 single point with independent-particle optics (70 atoms, 24 k-points, 1 k-point for the optics, 91 empty bands): 49 s on 16 vCPUs (Intel Xeon).", "Together these used 45 vCPU-minutes."]}}